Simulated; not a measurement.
{"formula": "MgPtAsO6", "space_group": "P-31c", "property": "plasma frequency and Fermi velocity", "method": {"name": "r²SCAN", "program": "The DFT code and BoltzTraP2 26.3.1", "known_error": "In our tests on 28 metals, its plasma frequencies missed the measured ones by 13% in the median and were mostly too high, most of all in the magnets Fe and FeSn, at 1.7 and 2.6 times the measured."}, "notes": ["BoltzTraP2 interpolated the bands from 884 irreducible k-points. The sums over the Fermi surface are at 300 K, without spin–orbit coupling. The plasma frequency is Drude's, unscreened. All electrons are taken to have one mean free path λ, which isn't calculated. Correlations that make electrons heavier are left out.", "These are the figures of the magnetic order that is given, and can change much with that order.", "The remaining notes are on the crystal's structure and ground state.", "Without a U, r²SCAN can turn an insulating oxide or halide with moments into a metal.", "r²SCAN can give a metal moments that are too large, or that the real one lacks, and can choose the wrong order."], "caution": "The crystal's structure or ground state is in some doubt; see the notes after the results.", "values": {"plasma_frequency_eV": 1.38, "rms_fermi_velocity_1e5_m_per_s": 1.45, "resistivity_times_mean_free_path_1e-16_ohm_m2": 40.0, "lowest_plasma_frequency_eV": 1.2, "highest_plasma_frequency_eV": 1.69, "resistivity_times_mean_free_path_along_best_axis_1e-16_ohm_m2": 27.5, "resistivity_times_mean_free_path_along_worst_axis_1e-16_ohm_m2": 51.8, "spin_polarisation_of_current_percent": -100}, "structure": {"cell": {"a": 4.978, "c": 8.8}, "sites": [["Mg", "2b", 0, 0, 0], ["Pt", "2c", "1/3", "2/3", 0.25], ["As", "2d", "2/3", "1/3", 0.25], ["O", "12i", 0.0207, 0.3625, 0.635]], "relaxed_in": "r²SCAN", "starting_structure": "a calculated one from the Alexandria database"}, "ground_state": {"method": "r²SCAN", "program": "dft", "energy_above_hull_meV_per_atom": 63, "magnetic_order": "ferromagnetic"}, "notes_on_the_results": {"notes": ["The plasma frequency is 1.20 eV in the ab plane and 1.69 along c, with a root mean square of 1.38.", "The resistivity times λ is 51.8 × 10⁻¹⁶ Ω m² in the ab plane and 27.5 along c, with a harmonic mean of 40.0.", "The mean plasma frequency is 0.05 eV for the majority spin and 1.38 eV for the minority spin, which add in squares. In these sums the two spins have 0.00 and 0.36 states per eV and atom. With one relaxation time, the current's spin polarisation is 100%, in favour of the minority spin.", "The remaining notes are on the crystal's structure and ground state.", "The Pt ions lie on a symmetry axis and, by a rough count from the net moment, may have their d level partly filled. Uniform strains that split it led to no clearly lower state, but no run started from a Jahn–Teller distortion that alternates from ion to ion. So r²SCAN could have missed a gap that needs such a distortion, or an order of the orbitals or charges.", "Spin–orbit coupling takes the ground state's density of states at the Fermi level from 0.36 to 0.48 per eV per atom."]}, "run_times": {"this_property": ["r²SCAN single point with band energies, 8 runs (18 atoms, 600 k-points, spin-polarised): from 20 s (bands at 72 k-points) to 49 s (bands at 442 k-points) on 16 vCPUs (AMD EPYC), summing to 5.0 min.", "BoltzTraP2, band interpolation and Boltzmann transport, 4 runs (18 atoms): from 4 s (9 bands, 72 irreducible k-points) to 8 s (10 bands, 884 irreducible k-points) on 4 vCPUs (AMD EPYC), summing to 21 s.", "Together these used 81 vCPU-minutes."]}}